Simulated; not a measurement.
{"formula": "Sn3GeO8", "space_group": "Immm", "property": "point defect", "of": {"defect": "F on O's site", "site": ["O", "8m", 0.2675, 0, 0.1874]}, "method": {"name": "HSE06 supercell at one k-point, with the atoms relaxed from where r²SCAN left them after a search in PBEsol, and corrected for its size, with r²SCAN's changes of energy in a larger supercell of 252 atoms", "program": "VASP 6.6.1, with our DFT code for the band gap and the permittivities, and pydefect 0.10.1 for the correction", "known_error": "Twenty donors' levels were 0.13 eV from measured ones on average, but the eight deeper than 0.1 eV were 0.3 off and the worst 1.2; those tests had no larger supercell and no relaxation in the hybrid."}, "notes": ["Only the nearest neighbours are listed, so longer bonds may be left out. An element's sites are numbered in the order in which the structure lists them.", "The remaining notes are on the crystal's structure and ground state.", "The gap of an oxide of Zn, Cd, In or tetravalent Sn in r²SCAN is often half the real one."], "caution": "Some of these results are doubtful; see the notes after them.", "structure": {"cell": {"a": 6.239, "b": 6.609, "c": 6.627}, "sites": [["Sn", "2a", 0, 0, 0], ["Sn", "4f", 0.2494, 0.5, 0], ["Ge", "2b", 0, 0.5, 0.5], ["O", "4g", 0, 0.3028, 0], ["O", "4h", 0, 0.2028, 0.5], ["O", "8m", 0.2675, 0, 0.1874]], "relaxed_in": "r²SCAN", "starting_structure": "an ordered model of a disordered alloy, made by putting other elements into a structure from the Materials Project or the Crystallography Open Database and relaxing it with the learned potential PET-OMat"}, "values": {"host_band_gap_eV": 2.89, "stable_charges": [1, 0], "transition_levels": [{"charges": "+1/0", "above_valence_band_eV": 2.87, "below_conduction_band_eV": 0.02, "kind": "shallow donor"}]}, "ground_state": {"method": "r²SCAN", "program": "our DFT code", "energy_above_hull_meV_per_atom": 35, "magnetic_order": "none"}, "notes_on_the_results": {"notes": ["Charges from +1 to −1 were calculated, in a supercell of 96 atoms whose images lie 11.2 Å apart. There, at one mean-value k-point, away from Γ, VASP relaxed 25 defect structures with PBEsol, and then, with r²SCAN, the best at each charge that the defect held. A relaxation stops, often at its first step in the second functional, once it is predicted to gain under 4 meV more in the first or 8 meV in the second, and that gain is counted. One that runs out of steps may have up to 50 meV left. The size correction (after Kumagai and Oba) uses a static permittivity of 10.2 to 13.8 by axis. Each of three sites of O had its own search through the charges. The numbers here are for the site O3, on which the defect costs least in r²SCAN, to within 0.05 eV, at a charge of +1.", "VASP then relaxed the perfect cell and two of the defect's structures in HSE06, on the same lattice. The perfect cell's atoms moved by up to 0.01 Å, which gained 0.01 eV, and the defect's structures were given the same moves beforehand. The valence-band top is the perfect cell's highest level, moved by r²SCAN's step from its k-point to the true top. The gap of 2.89 eV is HSE06's by our DFT code on r²SCAN's structure, plus the 0.02 eV by which relaxing widened it at the cell's k-point. These values leave out spin–orbit coupling, which hardly changes the ground state's gap.", "With r²SCAN, VASP also relaxed the states that are stable or nearly so in a larger supercell, of 252 atoms whose images lie 14.6 Å apart, and corrected them likewise. That changed their energies by −0.03 eV at +1. HSE06 wasn't run in that cell, and its energies at those charges are given the same changes.", "As the Fermi level rises through the gap, the defect's charge goes from +1 to 0. (+1/0) is shallow: no deeper state of its electron was found, and a hydrogen-like model with a calculated band mass of 0.23 free-electron masses binds it by roughly 0.02 eV. No negative state was found to be stable in the gap.", "Counting from the valence-band top, the study from r²SCAN's energies, in HSE06's gap of 2.87 eV on r²SCAN's structure, has (+1/0) shallow, about 0.02 eV from the conduction-band bottom by a hydrogen-like model.", "At a charge of +1, it has 1 Ge at 2.12 Å, 2 Sn at 2.19 to 2.21 Å and 1 O at 2.47 Å, where O had 1 Ge at 1.91 Å, 2 Sn at 2.08 Å and 1 O at 2.48 Å.", "In HSE06 some of the charge is in a band at a charge of 0, so that state is left out.", "The defect's own relaxation in HSE06 gained 0.01 eV at +1.", "At a charge of −1 the extra electrons spread widely from each of the search's usual starting structures that settled in PBEsol, whose conduction band lies too low. So four distorted starting structures were relaxed again at a k-point where that band lies 0.89 eV higher. None gave a settled structure with those electrons localised in the gap. A DX centre isn't ruled out.", "The levels on the other sites are only for information, and are from r²SCAN's energies in the first supercell, counted from HSE06's valence-band top. On O2 it costs 0.12 eV more in mid-gap, and has (+1/0) shallow, about 0.02 eV from the conduction-band bottom by a hydrogen-like model. On O1 it costs 0.24 eV more in mid-gap, and has (+1/0) shallow, about 0.02 eV from the conduction-band bottom by a hydrogen-like model.", "These further numbers aren't settled. A state at a charge of 0 isn't counted, since some of the charge is in a band. If it is counted, then by HSE06's own states, at +1 and 0, (+1/0) lies 0.73 eV inside the conduction band. The energy of so spread an electron depends on the cell. At its one k-point, the perfect crystal's lowest empty level lies 1.04 eV above the conduction-band bottom, and the electron gains up to 0.12 eV by exchange with itself.", "A shallow level's depth isn't the hybrid's own, since the model takes its mass and permittivity from the study in r²SCAN. HSE06 often makes so wide a gap too narrow, by a few tenths of an eV or, in the widest, by over 2 eV, so levels may lie further from one edge or both than is given, and one just inside the true gap may be missed."]}, "run_times": {"this_property": ["Our DFT code, r²SCAN single point (12 atoms, 4×4×4 k-mesh): 4 s on 4 vCPUs (AMD EPYC).", "Our DFT code, HSE06 single point (12 atoms, 4×4×4 k-mesh): 16 s on 16 vCPUs (AMD EPYC).", "Our DFT code, r²SCAN single point with band energies (12 atoms, 5×5×5 k-mesh, bands at 4 k-points): 7 s on 4 vCPUs (AMD EPYC).", "Our DFT code, r²SCAN DFPT Γ-point phonons, permittivity and Born charges with their ground state (12 atoms, 108 k-points, further k-points of its own for the field's response): 29 s on 16 vCPUs (AMD EPYC).", "pydefect, finite-size charge corrections, 30 runs: 2 to 3 s each on 4 vCPUs, summing to 64 s.", "Its runs, timed or not, include those on the perfect crystal, and the semilocal search for the defect's structures."]}}